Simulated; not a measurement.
{"formula": "AmTiSiO5", "space_group": "Cc", "property": "electric field gradients and quadrupole couplings", "method": {"name": "r²SCAN+U (U = 1.4 eV on Ti)", "program": "dft", "known_error": "In our tests on 74 crystals, none a known magnet or with a U, 83 quadrupole couplings lay typically 10% from the measured ones, but small ones can be far off, and in four salts with nearly degenerate d orbitals Fe's Mössbauer splittings were mostly 1.6 to 3 times too large."}, "notes": ["The gradients are for atoms at rest. Vzz is the tensor's principal value of largest size. A coupling is the size of eQVzz/h, for the isotope's tabulated quadrupole moment Q (Stone, IAEA, INDC(NDS)-0833, 2021). A site's number counts its element's sites in the structure's order.", "Spin–orbit coupling is left out, which can move the gradients at and beside Am. In our tests it moved some heavy elements' by next to nothing, and Bi's in Bi₂Se₃ by over half.", "The gradients are those of the magnetic state, whose order, uneven filling of the orbitals or slight distortion can give a site a gradient or an asymmetry that the structure's symmetry forbids. Where it makes a site's atoms differ, the largest is given. An NQR line leaves out the hyperfine field of that order, which would split it.", "The remaining notes are on the crystal's structure and ground state.", "Nearly all the compounds of Am from which the hull is built are copies of like elements' compounds, so a missing competing phase is likelier than usual.", "A partly filled 5f shell has several states in r²SCAN, and a calculation can end in one that is up to 0.1 eV per atom above the lowest, with another gap and another ranking of the magnetic orders. An order of the 5f electrons can distort a crystal far more here than it really does: in our tests it strained a cubic one by 3.5%. In our tests against measurement, r²SCAN bound trivalent americium too weakly, by about 0.8 eV for each Am atom, and tetravalent by 0.4. So it can make americium divalent where it really isn't.", "The ground state's moments on americium are the spins alone, without the orbital moments that spin–orbit coupling brings. In trivalent americium, the usual kind, the orbital moment cancels the spin, so americium may really have no moment.", "r²SCAN puts the filled 5f levels of americium too high and the empty ones too low, so the real gap may be much wider than r²SCAN's, as it was by 1.5 to 2 eV in our tests of three dioxides.", "r²SCAN+U can choose the wrong magnetic order, or give one to a crystal that really has none."], "caution": "Some of these results are doubtful; see the notes after them.", "structure": {"cell": {"a": 6.664, "b": 9.005, "c": 7.039, "beta": 112.85}, "sites": [["Am", "4a", 0, 0.1643, 0], ["Ti", "4a", 0.0087, 0.4963, 0.2729], ["Si", "4a", 0.0063, 0.1819, 0.5217], ["O", "4a", 0.0084, 0.4233, 0.0219], ["O", "4a", 0.1086, 0.2826, 0.3888], ["O", "4a", 0.1819, 0.0719, 0.6897], ["O", "4a", 0.3277, 0.4311, 0.8605], ["O", "4a", 0.4002, 0.2122, 0.1479]], "relaxed_in": "r²SCAN+U (U = 1.4 eV on Ti)", "starting_structure": "a guess, made by putting other elements into another crystal's structure, with its cell estimated from like compounds, by learned potentials and a fit to DFT's volumes"}, "values": {"sites": {"Am": {"Vzz_1e21_V_per_m2": null}, "Ti": {"Vzz_1e21_V_per_m2": -5.65, "asymmetry": 0.37, "Vzz_axis": "towards a neighbouring O", "isotope": "49Ti", "quadrupole_coupling_size_MHz": 33.8, "highest_NQR_line_MHz": 7.13}, "Si": {"Vzz_1e21_V_per_m2": 0.94, "asymmetry": 0.85}, "O1": {"Vzz_1e21_V_per_m2": 1.01, "asymmetry": 0.73, "isotope": "17O", "quadrupole_coupling_size_MHz": 0.625, "highest_NQR_line_MHz": 0.173}, "O2": {"Vzz_1e21_V_per_m2": 4.49, "asymmetry": 0.11, "isotope": "17O", "quadrupole_coupling_size_MHz": 2.78, "highest_NQR_line_MHz": 0.831}, "O3": {"Vzz_1e21_V_per_m2": 4.36, "asymmetry": 0.19, "isotope": "17O", "quadrupole_coupling_size_MHz": 2.7, "highest_NQR_line_MHz": 0.805}, "O4": {"Vzz_1e21_V_per_m2": 4.49, "asymmetry": 0.38, "isotope": "17O", "quadrupole_coupling_size_MHz": 2.78, "highest_NQR_line_MHz": 0.812}, "O5": {"Vzz_1e21_V_per_m2": 4.58, "asymmetry": 0.06, "isotope": "17O", "quadrupole_coupling_size_MHz": 2.83, "highest_NQR_line_MHz": 0.849}}}, "ground_state": {"method": "r²SCAN+U", "program": "dft", "energy_above_hull_meV_per_atom": 0, "magnetic_order": "antiferromagnetic", "kind_of_order_is_decided_in_this_method": false}, "notes_on_the_results": {"notes": ["In 10²¹ V/m², Vzz comes out as +43.9 (asymmetry 0.30) at Am. That isn't given as a value, since the f shell may be partly filled, and this calculation can't be relied on for which of its orbitals are filled.", "Where the asymmetry is near 1, Vzz's sign and axis say little.", "The remaining notes are on the crystal's structure and ground state.", "The crystal's relaxation began in space group C2/c with 16 atoms in the primitive cell, and didn't keep that symmetry.", "The magnetic order is undecided, since the lowest states are too close to rank with confidence.", "The gap depends on the order: in r²SCAN+U and on the same k-points, another state, with a net moment of 7.0 μB per formula unit, has a gap that is 0.16 eV narrower.", "The electrons with a U may settle in several states, and this is the lowest that a search found in this cell."]}, "run_times": {"this_property": ["r²SCAN+U single point with electric field gradients (16 atoms, 504 k-points, spin-polarised): 4.4 min on 16 vCPUs (Intel Xeon)."]}}